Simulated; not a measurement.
{"formula": "Sc2ZrAs", "space_group": "Cmcm", "property": "electric field gradients and quadrupole couplings", "method": {"name": "r²SCAN", "program": "dft", "known_error": "In our tests on 74 crystals, none a known magnet or with a U, 83 quadrupole couplings lay typically 10% from the measured ones, but small ones can be far off, and in four salts with nearly degenerate d orbitals Fe's Mössbauer splittings were mostly 1.6 to 3 times too large."}, "notes": ["The gradients are for atoms at rest. Vzz is the tensor's principal value of largest size. A coupling is the size of eQVzz/h, for the isotope's tabulated quadrupole moment Q (Stone, IAEA, INDC(NDS)-0833, 2021). A site's number counts its element's sites in the structure's order.", "The gradients are those of the magnetic state, whose order, uneven filling of the orbitals or slight distortion can give a site a gradient or an asymmetry that the structure's symmetry forbids. Where it makes a site's atoms differ, the largest is given. An NQR line leaves out the hyperfine field of that order, which would split it."], "caution": "Some of these results are doubtful; see the notes after them.", "values": {"sites": {"Sc1": {"Vzz_1e21_V_per_m2": -1.95, "asymmetry": 0.43, "isotope": "45Sc", "quadrupole_coupling_size_MHz": 10.4, "highest_NQR_line_MHz": 2.18}, "Sc2": {"Vzz_1e21_V_per_m2": -4.77, "asymmetry": 0.11, "isotope": "45Sc", "quadrupole_coupling_size_MHz": 25.4, "highest_NQR_line_MHz": 5.43}, "Zr": {"Vzz_1e21_V_per_m2": -8.27, "asymmetry": 0.31, "isotope": "91Zr", "quadrupole_coupling_size_MHz": 35.2, "highest_NQR_line_MHz": 10.4}, "As": {"Vzz_1e21_V_per_m2": -3.66, "asymmetry": 0.0, "Vzz_axis": "along b (towards a neighbouring Sc)", "isotope": "75As", "quadrupole_coupling_size_MHz": 27.5, "highest_NQR_line_MHz": 13.8}}}, "structure": {"cell": {"a": 4.073, "b": 19.906, "c": 4.144}, "sites": [["Sc", "4c", 0, 0.0636, 0.25], ["Sc", "4c", 0, 0.695, 0.25], ["Zr", "4c", 0, 0.4377, 0.25], ["As", "4c", 0, 0.8322, 0.25]], "relaxed_in": "r²SCAN", "starting_structure": "a calculated one from the Alexandria database"}, "ground_state": {"method": "r²SCAN", "program": "dft", "energy_above_hull_meV_per_atom": 102, "magnetic_order": "antiferromagnetic", "kind_of_order_is_decided_in_this_method": false}, "notes_on_the_results": {"notes": ["By Löwdin's projections, As's p orbital along the axis of Vzz holds 1.40 electrons, and the two across it 1.37 each on average. These counts move charge from anions to cations, so they compare only between sites with like neighbours, and to about 0.03 electron. In our tests an imbalance of under 0.2 electron followed the gradient poorly.", "At Sc1, Sc2 and Zr, a coarser mesh of k-points may change the gradient by up to a quarter, or by 0.04 × 10²¹ V/m² where it is small.", "The remaining notes are on the crystal's structure and ground state.", "The magnetic order is undecided, since the lowest states are too close to rank with confidence. DFT often gives a metal weak moments that the real one lacks, so this one's may not be real."]}, "run_times": {"this_property": ["r²SCAN single point with electric field gradients, 2 runs (8 atoms, spin-polarised): 3.4 min (1,404 k-points) and 3.6 min (2,340 k-points) on 16 vCPUs (Intel Xeon).", "r²SCAN single point (8 atoms, 560 k-points, spin-polarised): 83 s on 16 vCPUs (Intel Xeon).", "Together these used 2.2 vCPU-hours."]}}